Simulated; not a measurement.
{"formula": "Mg2VIr3", "space_group": "Cmmm", "property": "Mössbauer parameters", "of": {"nucleus": "193Ir"}, "method": {"name": "r²SCAN", "program": "dft", "known_error": "These runs use's own PAW data, which differ from the ground state's."}, "notes": ["Spin–orbit coupling is left out, which can move the gradients at and beside Ir. In our tests it moved some heavy elements' by next to nothing, and Bi's in Bi₂Se₃ by over half."], "structure": {"cell": {"a": 4.311, "b": 12.937, "c": 6.158}, "sites": [["Mg", "2a", 0, 0, 0], ["Mg", "2d", 0, 0, 0.5], ["Mg", "4i", 0, 0.3333, 0], ["V", "4j", 0, 0.3388, 0.5], ["Ir", "4l", 0, 0.5, 0.2595], ["Ir", "8n", 0, 0.1709, 0.2671]], "relaxed_in": "r²SCAN", "starting_structure": "a guess, made by putting other elements into another crystal's structure, and relaxing or resizing it with learned potentials"}, "values": {"sites": {"Ir1": {"isomer_shift_mm_per_s": 0.37, "quadrupole_splitting_mm_per_s": 1.03, "Vzz_1e21_V_per_m2": 6.51, "asymmetry": 0.43, "Vzz_axis": "along b"}, "Ir2": {"isomer_shift_mm_per_s": 0.4, "quadrupole_splitting_mm_per_s": -0.38, "Vzz_1e21_V_per_m2": -2.43, "asymmetry": 0.36, "Vzz_axis": "towards a neighbouring Mg"}}, "mean_isomer_shift_mm_per_s": 0.39}, "ground_state": {"method": "r²SCAN", "program": "dft", "energy_above_hull_meV_per_atom": 0, "magnetic_order": "none"}, "notes_on_the_results": {"notes": ["The parameters are for atoms at rest. Velocities are for the γ ray of 73 keV. The splitting has the sign of eQVzz, for the ground level's tabulated quadrupole moment Q of +751 mb (Stone, IAEA, INDC(NDS)-0833, 2021). A site's number counts its element's sites in the structure's order.", "By Löwdin's projections in the DFT code, Ir1's d orbitals hold 8.34 electrons, and dxy + dx²−y² − (dxz + dyz)/2 − dz² is +0.20, with z along the axis of Vzz; Ir2's d orbitals hold 8.25 electrons, and dxy + dx²−y² − (dxz + dyz)/2 − dz² is −0.12, with z along the axis of Vzz. These counts move charge from anions to cations, so they compare only between sites with like neighbours, and to about 0.03 electron. A positive imbalance makes Vzz more positive, but uneven p orbitals, which aren't counted, often outweigh it.", "The isomer shift is against Ir metal, from the density at the nucleus by a straight line that is fitted to the measured shifts of 7 sites. So few sites make the known error itself unsure, and five of them are complex ions, which we calculated in salts of our own choice."]}, "run_times": {"this_property": ["r²SCAN single point with electric field gradients (12 atoms, 1,050 k-points): 62 s on 4 vCPUs (Intel Xeon).", "r²SCAN single point with electric field gradients on a coarser k-mesh as a check (12 atoms, 540 k-points): 40 s on 4 vCPUs (Intel Xeon).", "r²SCAN single point (12 atoms, 540 k-points): 17 s on 16 vCPUs (AMD EPYC).", "Together these used 11 vCPU-minutes."]}}